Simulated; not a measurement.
{"formula": "Ni2Pd8Ag", "space_group": "C2/m", "property": "magnetic moments under pressure", "method": {"name": "r²SCAN, from cells of slightly less and more volume with the shape and atoms relaxed, at 0 K", "program": "dft", "known_error": "In our tests of r²SCAN on three strongly magnetic metals, the net moment's fall with pressure was within 12% of the measured one in two of them, but three times too small in YFe₂, and in 29 crystals whose d ln m/d ln V was 1 or more, another meta-GGA found no magnetic order in half, and typically differed by a factor of two in the rest."}, "notes": ["The remaining notes are on the crystal's structure and ground state.", "r²SCAN can give a metal moments that are too large, or that the real one lacks, and can choose the wrong order."], "values": {"log_moment_slope_with_log_volume": 0.33, "hydrostatic_bulk_modulus_GPa": 168}, "structure": {"cell": {"a": 13.908, "b": 3.886, "c": 6.184, "beta": 106.86}, "sites": [["Ni", "4i", 0.2722, 0, 0.3592], ["Pd", "4i", 0.099, 0, 0.4661], ["Pd", "4i", 0.1838, 0, 0.9194], ["Pd", "4i", 0.3543, 0, 0.7941], ["Pd", "4i", 0.452, 0, 0.2747], ["Ag", "2a", 0, 0, 0]], "relaxed_in": "r²SCAN", "starting_structure": "a calculated one from the Alexandria database"}, "ground_state": {"method": "r²SCAN", "program": "dft", "energy_above_hull_meV_per_atom": 23, "magnetic_order": "ferromagnetic"}, "notes_on_the_results": {"notes": ["With 2% less and more volume (steps of 0.02 in ln V), and the shape and atoms relaxed, in the same magnetic order, the pressure changes by +3.54 and −3.18 GPa, which is a bulk modulus of 168 GPa. Each 1% of volume changes a by 0.34%, b by 0.33% and c by 0.33%, and the angles too.", "The integral of the spin density's size, which is 0.45 μB per atom, changes by −0.73% when squeezed and by +0.60% when stretched, so d ln m/d ln V is 0.33. The net moment changes by −0.030 and +0.025 μB per formula unit."]}, "run_times": {"this_property": ["r²SCAN relaxation in a fixed cell, 9 runs (11 atoms, 600 k-points, spin-polarised): from 64 s (1 step) to 5.7 min (3 steps) on 16 vCPUs (Intel Xeon), summing to 21 min."]}}